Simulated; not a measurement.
{"formula": "Ca3La3Pd4", "space_group": "Amm2", "property": "orbital make-up of the electronic states", "method": {"name": "r²SCAN, with Löwdin's projections of the states", "program": "our DFT code", "known_error": "In our tests on 61 crystals, our DFT code and VASP agreed within 0.05 eV on a centre and 1 point on a share nine times in ten, but another choice of orbitals often changes a share by 10 to 60% of itself, and typically moves a centre by 0.1 eV, or by 0.3 for an early metal's d and 0.7 for a metal's p."}, "notes": ["Our DFT code projects the states on free atoms' orbitals, made orthogonal by Löwdin's method, and our own script averages over energy, so counts and shares are approximate.", "A shell's centre is the mean energy of the middle 80% of its filled states, over all its element's atoms, and its marks are the means around their 10% and 90% points. Its count includes its share of the bonds, so a formally empty shell has one too.", "Energies are from the Fermi level, and states are counted down to −12 eV, or −17 for La 5d. A shell may have gaps between its marks, so its centre is a mean and needn't be a level. Weight in a distant band can pull a mark far out, and the centre too.", "Densities of states are of both spins, and are converged to about 5%, except beside narrow peaks and in dips. Those at the Fermi level are averaged over about 0.1 eV, so beside a steep edge they take in its tail.", "The rest of the states lies in shells that aren't named, such as most elements' outer s, or in no orbital, as between the atoms. Most metals' empty p shells aren't projected on, so their neighbours' counts and shares take in part of that weight.", "The empty d shell of Ca is projected on for the shares, and not for the counts.", "The d shells of Ca and La are wide enough to take in part of the neighbours' states, so their weight in the filled states and at the Fermi level can be too high.", "The f shell of La is empty in the free atom, so its count is mixed in from other states, and its weight in the filled states and at the Fermi level depends much on the projection."], "values": {"filled_shells": {"La 5d": {"electrons_per_atom": 2.2, "centre_eV": -1.99, "lower_mark_eV": -3.8, "upper_mark_eV": -0.3}, "La 4f": {"electrons_per_atom": 0.1, "centre_eV": -2.18, "lower_mark_eV": -3.6, "upper_mark_eV": -0.2}, "Pd 4d": {"electrons_per_atom": 9.4, "centre_eV": -3.24, "lower_mark_eV": -3.8, "upper_mark_eV": -2.6}}, "states_at_the_fermi_level_per_eV_per_atom": 0.73, "mean_states_per_eV_per_atom_in_ranges_from_the_fermi_level": {"−1.5 to 0 eV": 0.47, "−0.3 to 0 eV": 0.57, "0 to 0.3 eV": 0.9, "0 to 1.5 eV": 1.16}, "shares_at_the_fermi_level_percent": {"La 5d": 45, "Ca 3d": 20, "Pd 4d": 6, "La 4f": 4, "the rest": 24}, "states_at_the_fermi_level_per_eV_per_atom_of_its_element": {"Ca 3d": 0.48, "La 5d": 1.1, "La 4f": 0.11, "Pd 4d": 0.11}}, "structure": {"cell": {"a": 4.169, "b": 11.223, "c": 11.461}, "sites": [["Ca", "2a", 0, 0, 0], ["Ca", "4e", 0.5, 0.2442, 0.0849], ["La", "2a", 0, 0, 0.6779], ["La", "4d", 0, 0.1625, 0.3363], ["Pd", "2b", 0.5, 0, 0.211], ["Pd", "2b", 0.5, 0, 0.4704], ["Pd", "4e", 0.5, 0.1323, 0.8319]], "relaxed_in": "r²SCAN", "starting_structure": "a calculated one from the Alexandria database"}, "ground_state": {"method": "r²SCAN", "program": "our DFT code", "energy_above_hull_meV_per_atom": 20, "magnetic_order": "none"}, "notes_on_the_results": {"notes": ["Within 1.5 eV of the Fermi level the density of states, per eV and atom and averaged over about 0.1 eV, is highest (1.47) at +1.15 eV. Within 1.5 eV of the Fermi level it is lowest (0.20) at the lower end of that range."]}, "run_times": {"this_property": ["Our DFT code, r²SCAN single point with density of states, 2 runs (10 atoms, 225 k-points, 1,024-point k-mesh for the density of states): 60 to 82 s each on 16 vCPUs (AMD EPYC).", "Of these, the runs added for the analysis of the shells (methods run: r²SCAN) used 16 vCPU-minutes.", "Of these, the runs added for the analysis of the Fermi level (methods run: r²SCAN) used 22 vCPU-minutes.", "A calculation may also rest on runs that weren't added for it."]}}